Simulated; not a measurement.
{"formula": "Fe3Pd2Pt", "space_group": "Cmmm", "property": "surface energy and work function", "of": {"face": "(0 1 0)", "termination": "FePd, with FePt at 1.92 Å beneath it as cut"}, "method": {"name": "r²SCAN on a slab", "program": "dft", "known_error": "In our r²SCAN tests on four faces of Fe and Ni, work functions were 0.25 to 1.0 eV too low, and Fe's mean surface energy matched measurement; other magnets' are untested."}, "notes": ["The slab was started in the crystal's magnetic order, and no other was tried at the face.", "The surface stress is rough: in our test on one face of a metal, it went from 0.8 to 1.9 N/m with the mesh and the thickness.", "The moments are sizes, for each element's outermost atoms, however deep those lie. Each is within a sphere whose radius is about 0.4 of its atom's shortest bond, so a change in that bond at the face changes the value by that alone.", "The cut breaks 27.9 Fe–Pd (2.67 Å), 14.0 Fe–Fe (2.73 Å) and 14.0 Pd–Pd (2.70 Å) bonds per nm², for the two new faces together.", "The slab is bare and stoichiometric. A learned potential (PET-OMat) chose its cut and starting positions, from which r²SCAN relaxed it. A reconstruction may have been missed, and no other thickness was tried.", "The values leave out spin–orbit coupling.", "The remaining notes are on the crystal's structure and ground state.", "r²SCAN puts the magnetic metals Cr, Fe and Co too low in energy beside many of their compounds, so one that has been made can seem unstable, most of all where that element is among its competing phases.", "r²SCAN can give a metal moments that are too large, or that the real one lacks, and can choose the wrong order."], "structure": {"cell": {"a": 3.846, "b": 11.532, "c": 3.723}, "sites": [["Fe", "2a", 0, 0, 0], ["Fe", "4i", 0, 0.3342, 0], ["Pd", "4j", 0, 0.1678, 0.5], ["Pt", "2c", 0.5, 0, 0.5]], "relaxed_in": "r²SCAN", "starting_structure": "a calculated one from the Alexandria database", "slab": {"atoms": 12, "thickness_A": 11.5, "surface_cell": {"a": 3.72, "b": 3.85, "gamma": 90.0}}}, "values": {"surface_energy_J_per_m2": 1.99, "work_function_eV": 4.5, "tensile_surface_stress_averaged_over_directions_N_per_m": 1.4, "outer_atoms_move_out_from_slab_middle_A": {"Fe": -0.15, "Pd": 0.02}, "moment_within_spheres_of_topmost_atoms_μB": {"Pd": 0.31, "Fe": 3.36, "Pt": 0.43}, "their_moment_within_spheres_in_the_crystal_μB": {"Pd": 0.38, "Fe": 3.29, "Pt": 0.43}}, "ground_state": {"method": "r²SCAN", "program": "dft", "energy_above_hull_meV_per_atom": 9, "magnetic_order": "ferromagnetic"}, "run_times": {"this_property": ["The learned potential PET-OMat, first guess at the structure, which DFT may not use (6 atoms): 10 s on 4 vCPUs (AMD EPYC).", "The learned potential PET-OMat, screening and relaxations of candidate slabs, 3 runs (at most 96 atoms): from 22 s (1 face) to 2.6 min (13 faces) on 16 vCPUs, summing to 3.5 min.", "r²SCAN relaxation in a fixed cell, 3 runs (spin-polarised, cell with vacuum): from 26 s (12 atoms, 100 k-points, 4 steps) to 3.2 min (18 atoms, 60 k-points, 8 steps) on 16 vCPUs (Intel Xeon), summing to 6.5 min.", "r²SCAN single point, 6 runs (spin-polarised): from 35 s (6 atoms, 2,430 k-points) to 3.1 min (30 atoms, 88 k-points, cell with vacuum) on 16 vCPUs (Intel Xeon), summing to 8.8 min.", "Together these used 5.0 vCPU-hours.", "These runs were for 3 cuts of its faces together."]}}